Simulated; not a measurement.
{"formula": "Ba4MnAs4", "space_group": "P4_2/nmc", "property": "band gap", "method": {"name": "HSE06, without phonons or spin–orbit coupling", "program": "dft", "known_error": "In our tests HSE06 and r²SCAN disagreed on which magnets are half-metals, as on Co₂MnSi and Co₂FeSi, and we have no test of one spin's gap against measurement."}, "notes": ["The run keeps the crystal's symmetry, so it could miss a gap that needs orbitals or charges to order.", "HSE06 exaggerates a metal's splitting of the spins, and can make a half-metal of one that really has no such gap, or no moments.", "The remaining notes are on the crystal's structure and ground state.", "r²SCAN+rVV10 can give a metal moments that are too large, or that the real one lacks, and can choose the wrong order."], "structure": {"origin_choice": 2, "cell": {"a": 9.387, "c": 6.811}, "sites": [["Ba", "8g", 0.25, 0.0207, 0.5709], ["Mn", "2a", 0.75, 0.25, 0.75], ["As", "8g", 0.25, 0.529, 0.0598]], "relaxed_in": "r²SCAN+rVV10", "starting_structure": "a calculated one from the Alexandria database"}, "values": {"band_gap_eV": 0.0, "gap_of_one_spin_eV": 1.5}, "ground_state": {"method": "r²SCAN+rVV10", "program": "dft", "energy_above_hull_meV_per_atom": 106, "band_gap_eV": 0.0, "magnetic_order": "ferromagnetic"}, "notes_on_the_results": {"notes": ["It is a half-metal in HSE06: the minority spin has a gap of 1.50 eV, with the Fermi level about 0.2 eV above the gap's lower edge.", "In r²SCAN+rVV10 it is a half-metal too."]}, "run_times": {"this_property": ["HSE06 single point with band energies (18 atoms, 36 k-points, bands at 13 k-points, spin-polarised): 2.3 min on 32 vCPUs (Intel Xeon).", "HSE06 single point (18 atoms, 36 k-points, spin-polarised): 82 s on 32 vCPUs (Intel Xeon).", "Together these used 1.9 vCPU-hours."]}}